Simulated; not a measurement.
{"formula": "MgMnAlS4", "space_group": "Imma", "property": "electric field gradients and quadrupole couplings", "method": {"name": "r²SCAN", "program": "dft", "known_error": "In our tests on 74 crystals, none a known magnet or with a U, 83 quadrupole couplings lay typically 10% from the measured ones, but small ones can be far off, and in four salts with nearly degenerate d orbitals Fe's Mössbauer splittings were mostly 1.6 to 3 times too large."}, "notes": ["The gradients are for atoms at rest. Vzz is the tensor's principal value of largest size. A coupling is the size of eQVzz/h, for the isotope's tabulated quadrupole moment Q (Stone, IAEA, INDC(NDS)-0833, 2021). A site's number counts its element's sites in the structure's order.", "The gradients are those of the magnetic state, whose order, uneven filling of the orbitals or slight distortion can give a site a gradient or an asymmetry that the structure's symmetry forbids. Where it makes a site's atoms differ, the largest is given. An NQR line leaves out the hyperfine field of that order, which would split it.", "The remaining notes are on the crystal's structure and ground state.", "Without a U, r²SCAN can turn an insulating sulfide or selenide with moments into a metal, as r²SCAN did GaV₄S₈ in our tests, though most such metals had no gap in HSE06 either.", "r²SCAN can give a metal moments that are too large, or that the real one lacks, and can choose the wrong order."], "caution": "Some of these results are doubtful; see the notes after them.", "structure": {"cell": {"a": 7.294, "b": 7.341, "c": 10.008}, "sites": [["Mg", "4e", 0, 0.25, 0.6261], ["Mn", "4a", 0, 0, 0], ["Al", "4c", 0.25, 0.25, 0.25], ["S", "8h", 0, 0.0277, 0.241], ["S", "8i", 0.2292, 0.25, 0.0119]], "relaxed_in": "r²SCAN", "starting_structure": "a calculated one from the Materials Project"}, "values": {"sites": {"Mg": {"Vzz_1e21_V_per_m2": 0.18, "asymmetry": 0.08, "isotope": "25Mg", "quadrupole_coupling_size_MHz": 0.889, "highest_NQR_line_MHz": 0.266}, "Mn": {"Vzz_1e21_V_per_m2": 1.67, "asymmetry": 0.36, "isotope": "55Mn", "quadrupole_coupling_size_MHz": 13.4, "highest_NQR_line_MHz": 3.91}, "Al": {"Vzz_1e21_V_per_m2": -0.97, "asymmetry": 0.41, "Vzz_axis": "towards a neighbouring S", "isotope": "27Al", "quadrupole_coupling_size_MHz": 3.43, "highest_NQR_line_MHz": 0.999}, "S1": {"Vzz_1e21_V_per_m2": 2.99, "asymmetry": 0.51, "isotope": "33S", "quadrupole_coupling_size_MHz": 5.01, "highest_NQR_line_MHz": 2.61}, "S2": {"Vzz_1e21_V_per_m2": 2.51, "asymmetry": 0.8, "isotope": "33S", "quadrupole_coupling_size_MHz": 4.21, "highest_NQR_line_MHz": 2.32}}}, "ground_state": {"method": "r²SCAN", "program": "dft", "energy_above_hull_meV_per_atom": 42, "magnetic_order": "ferromagnetic"}, "notes_on_the_results": {"notes": ["By Löwdin's projections, Al's p orbital along the axis of Vzz holds 0.59 electrons, and the two across it 0.56 each on average. These counts move charge from anions to cations, so they compare only between sites with like neighbours, and to about 0.03 electron. In our tests an imbalance of under 0.2 electron followed the gradient poorly.", "At Mg, Mn, S1 and S2, a coarser mesh of k-points may change the gradient by up to a quarter, or by 0.04 × 10²¹ V/m² where it is small."]}, "run_times": {"this_property": ["r²SCAN single point with electric field gradients, 2 runs (14 atoms, spin-polarised): 34 s (7×7×7 k-mesh) and 50 s (9×9×9 k-mesh) on 16 vCPUs (AMD EPYC).", "r²SCAN single point (14 atoms, 384 k-points, spin-polarised): 32 s on 16 vCPUs (AMD EPYC).", "Together these used 31 vCPU-minutes."]}}